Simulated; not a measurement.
{"formula": "MgS", "space_group": "P6_3mc", "property": "dielectric response", "method": {"name": "r²SCAN perturbation theory, at 0 K", "program": "dft", "known_error": "In our tests against measurements, in r²SCAN, electronic permittivities of main-group and closed-shell compounds were typically 4% too high (65 crystals), and static ones under 20 were 4% off (85, mostly measured at room temperature)."}, "notes": ["The indices and the reflectance, at normal incidence, hold well below the gap and above the vibrations, and the polarisability is by Clausius and Mossotti's relation. A single permittivity is a mean over directions, and the single index and the reflectance follow from the mean electronic permittivity. The principal indices are listed lowest first, and the birefringence is their spread.", "Tensors have x along a and y in the plane of a and b, and a Born tensor is that of the atom at its site's listed position, with a row for each direction of the field. An element's sites are numbered in the structure's order.", "The listed frequencies are harmonic, at Γ and transverse, with each degenerate set given once. Stability away from Γ wasn't calculated.", "The static permittivity is for a cell that keeps its shape, so it leaves out any part from a piezoelectric strain.", "The remaining notes are on the crystal's structure and ground state.", "The gap in r²SCAN is typically 20 to 30% too narrow, by our tests."], "structure": {"cell": {"a": 4.011, "c": 19.543}, "sites": [["Mg", "2a", 0, 0, 0], ["Mg", "2b", "1/3", "2/3", 0.166], ["Mg", "2b", "1/3", "2/3", 0.833], ["S", "2a", 0, 0, 0.1253], ["S", "2b", "1/3", "2/3", 0.2916], ["S", "2b", "1/3", "2/3", 0.9586]], "relaxed_in": "r²SCAN", "starting_structure": "a calculated one from the Alexandria database"}, "values": {"static_permittivity": 6.27, "electronic_permittivity": 3.76, "ionic_permittivity": 2.51, "refractive_index": 1.94, "principal_refractive_indices": [1.937, 1.937, 1.944], "birefringence": 0.007, "reflectance_below_the_gap": 0.102, "electronic_polarisability_Å3_per_formula_unit": 5.19, "static_permittivity_tensor": [[6.22, 0, 0], [0, 6.22, 0], [0, 0, 6.38]], "electronic_permittivity_tensor": [[3.75, 0, 0], [0, 3.75, 0], [0, 0, 3.78]], "born_charges_e": [{"site": "Mg1", "mean": 1.89, "tensor": [[1.9, 0, 0], [0, 1.9, 0], [0, 0, 1.87]]}, {"site": "Mg2", "mean": 1.9, "tensor": [[1.88, 0, 0], [0, 1.88, 0], [0, 0, 1.96]]}, {"site": "Mg3", "mean": 1.9, "tensor": [[1.89, 0, 0], [0, 1.89, 0], [0, 0, 1.9]]}, {"site": "S1", "mean": -1.89, "tensor": [[-1.89, 0, 0], [0, -1.89, 0], [0, 0, -1.9]]}, {"site": "S2", "mean": -1.89, "tensor": [[-1.89, 0, 0], [0, -1.89, 0], [0, 0, -1.9]]}, {"site": "S3", "mean": -1.9, "tensor": [[-1.88, 0, 0], [0, -1.88, 0], [0, 0, -1.93]]}], "infrared_active_frequencies_cm-1": [78, 80, 217, 221, 332, 333, 334, 338, 377, 381], "permittivity_that_each_adds": [0.0, 0.0, 0.0, 0.0, 0.86, 0.02, 0.3, 1.33, 0.0, 0.0], "other_optical_frequencies_cm-1": [47, 48, 89, 116, 118, 281, 333, 334, 337, 339, 416, 419], "highest_polar_longitudinal_frequency_cm-1": 434}, "measured": ["Measured on MgS (rock-salt, Fm-3m): electronic permittivity 5.11.", "Measured on MgS (rock salt, Fm-3m): electronic permittivity 5.1.", "Measured on MgS (Fm-3m): highest zone-centre phonon 240 cm⁻¹ (infrared spectroscopy).", "Measured on MgS (B1, Fm-3m): refractive index 2.271 (at 589 nm).", "Measured on MgS (Fm-3m): refractive index 2.268 (at 589 nm, 298 K).", "Measured on MgS (Fm-3m): refractive index 2.271 (at 589 nm, 298 K).", "Measured on MgS (rock salt, Fm-3m): static permittivity 11.", "Measured on MgS (NaCl type, Fm-3m): zone-centre LO phonon 430 cm⁻¹."], "ground_state": {"method": "r²SCAN", "program": "dft", "energy_above_hull_meV_per_atom": 29, "magnetic_order": "none"}, "notes_on_the_results": {"notes": ["Of the 2.51 that the ions add to the mean permittivity, 1.33 comes from the vibration at 338 cm⁻¹ (kinetic energy 57% Mg and 43% S), 0.86 from that at 332 cm⁻¹ (57% Mg and 43% S) and 0.30 from that at 334 cm⁻¹ (56% Mg and 44% S). The polar vibrations' mean frequency, weighted by what each adds and taken over inverse squares, is 335 cm⁻¹.", "The lowest optical vibration's kinetic energy is 56% S and 44% Mg, and the highest one's 58% Mg and 42% S.", "The remaining notes are on the crystal's structure and ground state.", "The crystal lies 29 meV per atom above another structure of this formula, a measured one (COD 9008672) in space group Fm-3m."]}, "run_times": {"this_property": ["r²SCAN DFPT Γ-point phonons, permittivity and Born charges with their ground state (12 atoms, 72 k-points, further k-points of its own for the field's response): 44 s on 16 vCPUs (Intel Xeon)."]}}